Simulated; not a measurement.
{"material": "amorphous In₇₈Ga₁₆Zn₆ oxide", "family": "amorphous oxide semiconductors", "design": {"base": "In", "second": "Zn", "second_percent": 6, "third": "Ga", "third_percent": 16, "fourth": null, "fourth_percent": 0}, "nominal_atomic_percent": {"Ga": 6.48, "In": 31.58, "O": 59.51, "Zn": 2.43}, "method": "One cell of this glass, which learned potentials quenched from the melt and DFT then relaxed. One cell's values scatter about the glass's. Springs kept the hot anions from pairing. So fast a quench leaves more disorder than a real glass has, and the composition may really crystallise or unmix. VASP then calculated the cells in r²SCAN+rVV10 at one k-point, without spin. A cell counts as relaxed if no force is over 0.15 eV/Å. A learned potential proposes how the ions follow a strain or a field, and directions in which it slides are pinned. That can leave one cell's modulus a fifth too high. The moduli are Voigt's averages, an upper bound. Neighbours are counted within 1.32 times the cation's usual distance to its three nearest anions, and their means are over the cations. The mean bond length averages each kind of bond's median. The formation energy is from the elements' crystals and molecules, whose runs had their own cutoff and k-meshes, with no correction. The electrons' responses are plain r²SCAN's. ε∞ is from our DFT code, by perturbation theory on a 3×3×3 mesh, with the cells as VASP had relaxed them. The ions' part of κ is VASP's, with Born charges from a finite field at one k-point. The spectrum is VASP's, of independent electrons on a 3×3×3 mesh, with the empty bands raised by HSE06's shift. Tauc's line is fitted where α is 30,000 to 200,000 per cm, and no gap is given where it ends well below the cells' lowest transitions. The index is at 633 nm, from our DFT code's ε∞, with that spectrum's dispersion.", "check_against_measurements": {"summary": "Against measurements on dense films and bulk glasses of oxides and oxynitrides, this method's mean error, and its root-mean-square error in a change, were: density 1% low and 5% (45 cases); Young's modulus 18% low and 21% (29 cases); index 1% high and 3% (34 cases); dielectric constant κ 3% low and 37% (76 cases); Tauc gap 13% low and 23% (31 cases, and 1 with no value). Over amorphous materials of all sorts, they were 1% high and 2% for 50 bond lengths, and 1% high and 13% for 53 coordination numbers. No formation energy or thermal conductivity was compared. Those cases had ε∞ from VASP's finite field at one k-point, so the index and κ with our DFT code's ε∞ haven't been compared with measurements.", "properties": {"density": {"bar": "met", "least_change_taken_as_resolved": "12%"}, "Young's modulus": {"bar": "missed, with an error in a change of 21% (23% among films), against a bar of 11% and 64% for predicting no change", "least_change_taken_as_resolved": "26%"}, "refractive index": {"bar": "missed, with an error in a change of 4.1% among films, against a bar of 3.5% and 19% for predicting no change", "least_change_taken_as_resolved": "7%"}, "dielectric constant κ": {"bar": "missed, with an error in a change of 37% (45% among films), against a bar of 15% and 90% for predicting no change", "least_change_taken_as_resolved": "57%"}, "mean bond length": {"bar": "missed, with an error in a change of 2.7% among films, against a bar of 2% and 22% for predicting no change", "least_change_taken_as_resolved": "4%"}, "mean coordination number": {"bar": "missed, with an error in a change of 13% (15% among films), against a bar of 10% and 69% for predicting no change", "least_change_taken_as_resolved": "17%"}}}, "atoms_in_the_cell": {"Ga": 7, "In": 31, "O": 59, "Zn": 2}, "density_g_per_cm3": 6.574, "youngs_modulus_gpa": 105.01, "mean_coordination": 5.325, "mean_bond_length_angstrom": 2.104, "formation_energy_ev_per_atom": -1.816, "static_dielectric_constant": 17.367, "refractive_index": 2.155, "bulk_modulus_gpa": 111.563, "shear_modulus_gpa": 39.092, "electronic_dielectric_constant": 4.365, "hse06_gap_between_levels_at_gamma_ev": 2.303, "failures": [], "structure_from_the_learned_potential": {"cubic_cell_side_angstrom": 10.919, "positions_angstrom": {"Ga": [[7.943, 5.91, 9.998], [0.45, 3.452, 2.614], [5.086, 6.409, 0.421], [9.885, 9.464, 10.525], [4.211, 8.158, 2.766], [4.677, 9.767, 8.86], [6.929, 10.504, 0.131]], "In": [[3.579, 10.484, 5.76], [8.444, 4.395, 1.634], [4.161, 4.159, 5.944], [6.135, 1.366, 6.745], [6.559, 6.021, 4.422], [9.187, 1.261, 8.251], [3.078, 4.331, 10.495], [2.81, 5.173, 2.95], [0.631, 9.932, 2.572], [0.83, 1.681, 5.52], [7.708, 7.912, 2.076], [10.268, 9.862, 5.495], [3.126, 1.985, 8.149], [10.344, 7.349, 7.784], [1.339, 10.038, 8.415], [1.231, 4.719, 7.034], [0.1, 4.318, 9.982], [7.619, 4.858, 7.221], [5.946, 0.16, 3.528], [3.718, 0.831, 0.321], [4.391, 7.004, 7.652], [8.554, 3.069, 4.645], [2.323, 7.77, 10.615], [5.583, 3.41, 2.439], [6.518, 2.633, 10.019], [10.83, 6.734, 1.294], [1.91, 7.635, 5.37], [9.859, 6.555, 4.403], [3.027, 1.25, 3.277], [0.514, 1.35, 10.799], [8.787, 0.852, 2.132]], "O": [[2.223, 3.139, 6.169], [10.621, 3.096, 4.448], [7.946, 7.754, 4.324], [9.895, 10.775, 3.632], [8.527, 5.255, 5.427], [10.017, 0.857, 6.392], [1.685, 0.044, 4.39], [4.225, 9.85, 3.461], [2.19, 3.141, 3.221], [10.313, 10.843, 0.933], [10.081, 2.517, 9.616], [6.649, 3.947, 0.746], [1.209, 3.242, 0.63], [4.181, 6.089, 9.679], [7.503, 1.278, 0.447], [4.778, 1.518, 2.078], [4.515, 0.222, 7.675], [6.873, 6.799, 0.277], [3.051, 8.843, 8.989], [1.456, 5.876, 10.835], [0.669, 5.342, 2.773], [10.482, 10.808, 9.236], [0.725, 8.838, 6.809], [0.179, 8.35, 4.143], [2.252, 0.699, 9.707], [9.453, 8.285, 0.991], [7.153, 1.161, 8.612], [4.454, 1.297, 4.892], [6.478, 10.567, 5.533], [4.877, 2.954, 7.403], [2.055, 0.468, 1.562], [5.804, 5.746, 6.403], [4.074, 7.881, 0.922], [3.632, 8.489, 6.183], [4.614, 4.538, 3.993], [8.308, 6.766, 8.408], [4.35, 2.556, 10.161], [1.98, 3.705, 8.835], [7.386, 1.689, 3.473], [7.714, 2.808, 6.503], [7.238, 4.301, 3.399], [5.163, 10.431, 10.511], [9.738, 2.814, 1.949], [1.999, 0.558, 6.983], [5.801, 7.142, 2.811], [8.912, 8.869, 6.862], [4.154, 4.938, 1.309], [2.994, 7.091, 3.654], [0.35, 6.3, 5.906], [10.567, 5.281, 8.203], [9.061, 6.197, 2.53], [5.76, 8.456, 8.214], [7.105, 9.977, 1.964], [9.457, 5.384, 0.034], [7.283, 4.397, 9.155], [0.228, 8.303, 9.571], [2.985, 5.835, 6.63], [1.295, 8.348, 1.413], [8.069, 9.57, 9.971]], "Zn": [[7.633, 8.616, 8.389], [7.459, 9.038, 5.584]]}}, "structure_relaxed_by_dft": {"cubic_cell_side_angstrom": 10.897, "positions_angstrom": {"Ga": [[7.94, 5.888, 9.982], [0.464, 3.437, 2.593], [5.101, 6.394, 0.44], [9.868, 9.449, 10.507], [4.197, 8.151, 2.753], [4.673, 9.745, 8.832], [6.903, 10.494, 0.136]], "In": [[3.564, 10.464, 5.748], [8.435, 4.376, 1.626], [4.156, 4.144, 5.936], [6.118, 1.367, 6.738], [6.533, 5.991, 4.402], [9.143, 1.259, 8.238], [3.087, 4.331, 10.467], [2.806, 5.171, 2.951], [0.623, 9.907, 2.564], [0.82, 1.672, 5.517], [7.694, 7.9, 2.077], [10.219, 9.845, 5.478], [3.116, 1.983, 8.14], [10.314, 7.334, 7.763], [1.332, 10.016, 8.394], [1.215, 4.705, 7.007], [0.112, 4.316, 9.96], [7.628, 4.855, 7.206], [5.934, 0.164, 3.525], [3.697, 0.827, 0.322], [4.378, 6.989, 7.634], [8.546, 3.046, 4.647], [2.336, 7.757, 10.591], [5.556, 3.413, 2.419], [6.494, 2.635, 9.992], [10.82, 6.728, 1.294], [1.897, 7.628, 5.359], [9.837, 6.538, 4.391], [3.021, 1.244, 3.272], [0.504, 1.356, 10.78], [8.764, 0.842, 2.128]], "O": [[2.219, 3.134, 6.147], [10.608, 3.075, 4.425], [7.913, 7.728, 4.322], [9.879, 10.766, 3.626], [8.538, 5.215, 5.413], [9.978, 0.866, 6.377], [1.679, 0.033, 4.388], [4.203, 9.849, 3.444], [2.205, 3.14, 3.212], [10.289, 10.828, 0.93], [10.067, 2.521, 9.577], [6.624, 3.977, 0.728], [1.221, 3.233, 0.632], [4.196, 6.08, 9.664], [7.496, 1.295, 0.44], [4.77, 1.513, 2.068], [4.492, 0.234, 7.661], [6.882, 6.824, 0.262], [3.05, 8.806, 8.95], [1.471, 5.863, 10.815], [0.668, 5.331, 2.766], [10.449, 10.781, 9.204], [0.714, 8.824, 6.788], [0.168, 8.329, 4.122], [2.236, 0.684, 9.692], [9.456, 8.296, 1.032], [7.114, 1.128, 8.609], [4.445, 1.318, 4.893], [6.43, 10.534, 5.535], [4.876, 2.962, 7.416], [2.037, 0.465, 1.567], [5.804, 5.736, 6.395], [4.082, 7.887, 0.904], [3.622, 8.471, 6.168], [4.613, 4.55, 3.989], [8.298, 6.75, 8.39], [4.331, 2.55, 10.151], [1.972, 3.701, 8.814], [7.39, 1.662, 3.493], [7.733, 2.784, 6.523], [7.225, 4.272, 3.386], [5.137, 10.397, 10.498], [9.73, 2.79, 1.914], [1.982, 0.563, 6.973], [5.783, 7.116, 2.78], [8.882, 8.844, 6.834], [4.146, 4.932, 1.315], [2.966, 7.096, 3.634], [0.347, 6.286, 5.89], [10.518, 5.255, 8.173], [9.034, 6.181, 2.52], [5.761, 8.444, 8.164], [7.09, 9.963, 1.97], [9.462, 5.379, 0.039], [7.327, 4.358, 9.135], [0.225, 8.268, 9.559], [2.97, 5.822, 6.625], [1.313, 8.337, 1.406], [8.052, 9.552, 9.966]], "Zn": [[7.627, 8.602, 8.387], [7.378, 8.981, 5.601]]}}, "run_times": ["r²SCAN response to a field in our DFT code, 4 runs (99 to 101 atoms): 27 to 30 s each on one H100."]}